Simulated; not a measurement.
{"formula": "LiGeVO5", "space_group": "P2_1/m", "property": "band gap", "method": {"name": "HSE06, without phonons or spin–orbit coupling, but for the values that name the coupling", "program": "dft", "known_error": "In our tests on 25 oxides of early transition metals to which it gave 2 to 4 eV, HSE06 missed the measured gap, mostly an edge of absorption, by 0.4 eV on average, and was usually too wide."}, "notes": ["HSE06's band edges were sought on its k-mesh, at points where the ground state's bands lie at or near their edges, and where its own levels pointed to a narrower gap. So a place that symmetry doesn't fix is usually taken from those bands, and is only rough.", "Coordinates of k are in the reciprocal axes of the conventional cell."], "caution": "The crystal's structure or ground state is in some doubt; see the notes after the results.", "structure": {"cell": {"a": 4.693, "b": 6.304, "c": 6.529, "beta": 94.64}, "sites": [["Li", "2a", 0, 0, 0], ["Ge", "2e", 0.4777, 0.25, 0.7522], ["V", "2e", 0.6113, 0.25, 0.2491], ["O", "2e", 0.2736, 0.25, 0.1876], ["O", "2e", 0.6423, 0.25, 0.5216], ["O", "2e", 0.7412, 0.25, 0.955], ["O", "4f", 0.2577, 0.0257, 0.7659]], "relaxed_in": "r²SCAN", "starting_structure": "a calculated one from the Alexandria database"}, "values": {"band_gap_eV": 3.86, "gap_type": "indirect", "valence_top_at": "Γ", "conduction_bottom_at": "near k = (0.02, 0.43, 0.44)", "least_direct_gap_eV": 4.16, "least_direct_gap_at": "Γ", "band_gap_with_spin_orbit_eV": 3.86}, "ground_state": {"method": "r²SCAN", "program": "dft", "energy_above_hull_meV_per_atom": 53, "band_gap_eV": 2.54, "magnetic_order": "none"}, "notes_on_the_results": {"notes": ["Spin–orbit coupling doesn't change the gap in r²SCAN on this structure, and so is taken not to change HSE06's.", "The remaining notes are on the crystal's structure and ground state.", "Learned potentials relaxed some other structures of this formula and put them higher, and DFT didn't calculate them, so one may still be lower."]}, "run_times": {"this_property": ["HSE06 single point with band energies (16 atoms, 54 k-points, bands at 7 k-points): 30 s on 16 vCPUs (Intel Xeon).", "r²SCAN+SOC single point with band energies (16 atoms, 48 k-points, with a search for the band edges over many further k-points): 23 s on 16 vCPUs (Intel Xeon).", "Together these used 14 vCPU-minutes.", "Of these, the runs added for a study of the band edges with spin–orbit coupling (methods run: r²SCAN+SOC) used 6.1 vCPU-minutes.", "A calculation may also rest on runs that weren't added for it."]}}